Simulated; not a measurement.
{"formula": "Pt3Cu3In2", "space_group": "Pmmm", "property": "optical response and colour of a metal", "method": {"name": "r²SCAN", "program": "dft", "known_error": "In our tests on 21 metals, its reflectance near 633 nm missed the measured one by 4 percentage points in the median, but by 19 to 28 in copper, TiN and AuAl₂, and in an earlier test by 38 in VN."}, "notes": ["The spectrum is that of independent particles, without local fields or spin–orbit coupling. The free electrons' damping isn't calculated, but taken as 0.1 eV. The transitions between bands are smeared by 0.1 eV, and their lifetimes, which would smooth peaks and dips, are left out.", "A reflectance is a flat surface's at normal incidence, and the colour is that of its mirror reflection in daylight. They and ε are means over polarisations. The film is free-standing and has that mean ε, and the sunlight is AM1.5G. The sphere is far smaller than the wavelength, and a value for a range is a mean over photon energy.", "r²SCAN puts the filled d bands of Cu too high, so any transitions from them begin too low, in a true metal by some tenths of an eV.", "The lowest plasmon is taken as the first energy at which ε₁ rises through zero with an ε₂ under 2, or under 5 if that zero is sharp."], "values": {"unscreened_plasma_energy_of_free_electrons_eV": 5.31, "least_unscreened_plasma_energy_over_polarisations_eV": 4.31, "polarisation_of_plasmon_and_onset": "along a", "lowest_plasmon_eV": null, "interband_onset_eV": null, "reflectance_percent": {"450 nm": 52, "550 nm": 59, "633 nm": 63, "650 nm": 64}, "permittivity_at_633_nm": {"ε1": -8.1, "ε2": 17}, "interband_ε2": {"0.5 eV": 110, "0.75 eV": 55, "1 eV": 38, "1.25 eV": 27, "1.5 eV": 22, "2 eV": 16, "3 eV": 11, "5 eV": 6.9}, "plasmonic_quality_−ε1/ε2_at_633_nm": 0.48, "colour_CIELAB": {"L*": 81, "a*": 0, "b*": 6, "C*": 6}, "sunlight_absorbed_by_an_opaque_piece_percent": 34, "daylight_through_a_10_nm_film_percent": 28, "width_of_hyperbolic_range_eV": 0.0, "absorption_of_a_small_sphere_in_water_um2_per_um3": {"400 to 700 nm": 20, "700 to 1350 nm": 4.4}, "mean_interband_ε2_from_800_to_2500_nm": 45}, "structure": {"cell": {"a": 3.993, "b": 3.946, "c": 7.648}, "sites": [["Pt", "1a", 0, 0, 0], ["Pt", "1c", 0, 0, 0.5], ["Pt", "1f", 0.5, 0.5, 0], ["Cu", "1h", 0.5, 0.5, 0.5], ["Cu", "2r", 0, 0.5, 0.2518], ["In", "2s", 0.5, 0, 0.2522]], "relaxed_in": "r²SCAN", "starting_structure": "a guess, made by putting other elements into a known structure and scaling its cell"}, "ground_state": {"method": "r²SCAN", "program": "dft", "energy_above_hull_meV_per_atom": 58, "magnetic_order": "none"}, "notes_on_the_results": {"notes": ["The free electrons' plasma energy is 5.31 eV (5.8 along a, 4.3 along b and 5.7 along c). The plasmon is given for light polarised along a, where the crystal conducts best. That polarisation's ε₁ first rises through zero at 4.55 eV, but with an ε₂ of 6.8 that is too damped to count as a plasmon. That polarisation has no plasmon up to 24 eV.", "Up to 8 eV, the mean ε₂ of the transitions between bands has a local peak of 118 at 0.4 eV. For light polarised along a, the ε₂ of the transitions between bands is already over 1 at 0.3 eV, the lowest energy that is looked at, so no onset is given.", "At 633 nm, by axis, ε is −6.6 + 17i along a, −5.2 + 19i along b and −12 + 15i along c. Depending on the polarisation, it reflects 60% along a, 59% along b and 69% along c, a contrast of 11 points by the unrounded values.", "The absorption of a small sphere of it in water has no strong, clear peak between 0.5 and 5 eV, but rises to 59 μm² per μm³ by 5 eV. The sphere's plasmon needs ε₁ near −3.5 and a small ε₂.", "From 4.98 eV to 6.44 eV, ε₁ is negative for one polarisation and positive for another, and that is the widest of several such stretches. But to count as hyperbolic it has to be larger in size than ε₂ in both, and no such range is 0.05 eV wide. Within that stretch it comes nearest at 5.95 eV, where ε is −0.75 + 6.8i along a, 0.94 + 6.6i along b and −0.92 + 6.4i along c."]}, "run_times": {"this_property": ["r²SCAN single point with independent-particle optics (8 atoms, 486 k-points, 123 bands, k·p interpolation between the k-points): 2.1 min on 4 vCPUs (AMD EPYC)."]}}